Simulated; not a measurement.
{"formula": "C19H16O3", "space_group": "P-1", "property": "electric field gradients and quadrupole couplings", "method": {"name": "r²SCAN+rVV10", "program": "dft", "known_error": "In our tests on 74 crystals, 83 quadrupole couplings of various elements lay typically 10% from the measured ones, and within 25% four times in five, though small ones can be far off."}, "notes": ["The gradients are for atoms at rest. Vzz is the tensor's principal value of largest size. A coupling is the size of eQVzz/h, for the isotope's tabulated quadrupole moment Q (Stone, IAEA, INDC(NDS)-0833, 2021). A site's number counts its element's sites in the structure's order.", "Our tests had no ²H. Where water or a CH₃, NH₃ or NH₄ group turns, a measured coupling is an average, and can be far smaller."], "caution": "Some of these results are doubtful; see the notes after them.", "structure": {"cell": {"a": 8.878, "b": 8.585, "c": 10.025, "alpha": 106.52, "beta": 95.96, "gamma": 108.76}, "sites": [["C", "2i", -0.0006, 0.3236, 0.111], ["C", "2i", 0.0223, 0.0541, 0.3509], ["C", "2i", 0.0381, 0.1405, 0.7043], ["C", "2i", 0.0743, 0.7676, 0.2671], ["C", "2i", 0.1081, 0.4938, 0.224], ["C", "2i", 0.1242, 0.9016, 0.6282], ["C", "2i", 0.1388, 0.741, 0.5889], ["C", "2i", 0.2043, 0.2055, 0.7145], ["C", "2i", 0.2594, 0.0571, 0.6657], ["C", "2i", 0.2943, 0.7352, 0.5871], ["C", "2i", 0.3192, 0.3847, 0.7739], ["C", "2i", 0.3073, 0.4983, 0.9005], ["C", "2i", 0.326, 0.0897, 0.0347], ["C", "2i", 0.4135, 0.0521, 0.6638], ["C", "2i", 0.4295, 0.8888, 0.6236], ["C", "2i", 0.4489, 0.4467, 0.7101], ["C", "2i", 0.4202, 0.6668, 0.9614], ["C", "2i", 0.4509, 0.2707, 0.1022], ["C", "2i", 0.4399, 0.3831, 0.2296], ["H", "2i", 0.032, 0.6233, 0.5628], ["H", "2i", 0.0444, 0.6558, 0.986], ["H", "2i", 0.0667, 0.2366, 0.0847], ["H", "2i", 0.1068, 0.7413, 0.8521], ["H", "2i", 0.1542, 0.4728, 0.3201], ["H", "2i", 0.2122, 0.5654, 0.1885], ["H", "2i", 0.2187, 0.0923, -0.0283], ["H", "2i", 0.2099, 0.4509, 0.9523], ["H", "2i", 0.3096, 0.6104, 0.5605], ["H", "2i", 0.2847, 0.0314, 0.1145], ["H", "2i", 0.3721, 0.0048, 0.9613], ["H", "2i", 0.344, 0.3341, 0.2829], ["H", "2i", 0.4574, 0.3628, 0.6096], ["H", "2i", 0.4081, 0.7519, 0.0597], ["H", "2i", 0.4493, 0.1147, 0.3759], ["H", "2i", 0.522, 0.1688, 0.6941], ["O", "2i", 0.0124, 0.6008, 0.2637], ["O", "2i", 0.1613, 0.1587, 0.3759], ["O", "2i", 0.2103, 0.835, 0.2491]], "relaxed_in": "r²SCAN+rVV10", "starting_structure": "a measured one from the Crystallography Open Database"}, "values": {"sites": {"C1": {"Vzz_1e21_V_per_m2": 0.64, "asymmetry": 0.53}, "C2": {"Vzz_1e21_V_per_m2": 4.43, "asymmetry": 0.07}, "C3": {"Vzz_1e21_V_per_m2": -0.8, "asymmetry": 0.9}, "C4": {"Vzz_1e21_V_per_m2": -3.2, "asymmetry": 0.86}, "C5": {"Vzz_1e21_V_per_m2": 4.83, "asymmetry": 0.18}, "C6": {"Vzz_1e21_V_per_m2": 2.46, "asymmetry": 0.38}, "C7": {"Vzz_1e21_V_per_m2": 3.3, "asymmetry": 0.07}, "C8": {"Vzz_1e21_V_per_m2": 4.42, "asymmetry": 0.2}, "C9": {"Vzz_1e21_V_per_m2": 2.6, "asymmetry": 0.64}, "C10": {"Vzz_1e21_V_per_m2": 3.07, "asymmetry": 0.11}, "C11": {"Vzz_1e21_V_per_m2": 2.08, "asymmetry": 0.6}, "C12": {"Vzz_1e21_V_per_m2": 3.1, "asymmetry": 0.24}, "C13": {"Vzz_1e21_V_per_m2": -0.76, "asymmetry": 0.98}, "C14": {"Vzz_1e21_V_per_m2": 3.32, "asymmetry": 0.11}, "C15": {"Vzz_1e21_V_per_m2": 3.55, "asymmetry": 0.12}, "C16": {"Vzz_1e21_V_per_m2": 2.98, "asymmetry": 0.22}, "C17": {"Vzz_1e21_V_per_m2": 2.76, "asymmetry": 0.14}, "C18": {"Vzz_1e21_V_per_m2": 3.53, "asymmetry": 0.22}, "C19": {"Vzz_1e21_V_per_m2": 2.78, "asymmetry": 0.04}, "H1": {"Vzz_1e21_V_per_m2": 2.93, "asymmetry": 0.05, "isotope": "2H", "quadrupole_coupling_size_MHz": 0.203, "highest_NQR_line_MHz": 0.155}, "H2": {"Vzz_1e21_V_per_m2": 2.83, "asymmetry": 0.02, "isotope": "2H", "quadrupole_coupling_size_MHz": 0.195, "highest_NQR_line_MHz": 0.147}, "H3": {"Vzz_1e21_V_per_m2": 2.82, "asymmetry": 0.02, "isotope": "2H", "quadrupole_coupling_size_MHz": 0.195, "highest_NQR_line_MHz": 0.147}, "H4": {"Vzz_1e21_V_per_m2": 2.8, "asymmetry": 0.03, "isotope": "2H", "quadrupole_coupling_size_MHz": 0.194, "highest_NQR_line_MHz": 0.147}, "H5": {"Vzz_1e21_V_per_m2": 2.71, "asymmetry": 0.08, "isotope": "2H", "quadrupole_coupling_size_MHz": 0.187, "highest_NQR_line_MHz": 0.144}, "H6": {"Vzz_1e21_V_per_m2": 2.69, "asymmetry": 0.05, "isotope": "2H", "quadrupole_coupling_size_MHz": 0.186, "highest_NQR_line_MHz": 0.142}, "H7": {"Vzz_1e21_V_per_m2": 2.77, "asymmetry": 0.03, "isotope": "2H", "quadrupole_coupling_size_MHz": 0.192, "highest_NQR_line_MHz": 0.145}, "H8": {"Vzz_1e21_V_per_m2": 2.92, "asymmetry": 0.07, "isotope": "2H", "quadrupole_coupling_size_MHz": 0.202, "highest_NQR_line_MHz": 0.155}, "H9": {"Vzz_1e21_V_per_m2": 2.86, "asymmetry": 0.06, "isotope": "2H", "quadrupole_coupling_size_MHz": 0.198, "highest_NQR_line_MHz": 0.151}, "H10": {"Vzz_1e21_V_per_m2": 2.67, "asymmetry": 0.03, "isotope": "2H", "quadrupole_coupling_size_MHz": 0.184, "highest_NQR_line_MHz": 0.14}, "H11": {"Vzz_1e21_V_per_m2": 2.79, "asymmetry": 0.04, "isotope": "2H", "quadrupole_coupling_size_MHz": 0.193, "highest_NQR_line_MHz": 0.146}, "H12": {"Vzz_1e21_V_per_m2": 2.76, "asymmetry": 0.06, "isotope": "2H", "quadrupole_coupling_size_MHz": 0.191, "highest_NQR_line_MHz": 0.146}, "H13": {"Vzz_1e21_V_per_m2": 2.85, "asymmetry": 0.06, "isotope": "2H", "quadrupole_coupling_size_MHz": 0.197, "highest_NQR_line_MHz": 0.151}, "H14": {"Vzz_1e21_V_per_m2": 2.83, "asymmetry": 0.07, "isotope": "2H", "quadrupole_coupling_size_MHz": 0.195, "highest_NQR_line_MHz": 0.15}, "H15": {"Vzz_1e21_V_per_m2": 2.75, "asymmetry": 0.04, "isotope": "2H", "quadrupole_coupling_size_MHz": 0.19, "highest_NQR_line_MHz": 0.145}, "H16": {"Vzz_1e21_V_per_m2": 2.87, "asymmetry": 0.03, "isotope": "2H", "quadrupole_coupling_size_MHz": 0.198, "highest_NQR_line_MHz": 0.15}, "O1": {"Vzz_1e21_V_per_m2": 15.9, "asymmetry": 0.4, "Vzz_axis": "at 33° to its shortest bond (to C)", "isotope": "17O", "quadrupole_coupling_size_MHz": 9.83, "highest_NQR_line_MHz": 2.86}, "O2": {"Vzz_1e21_V_per_m2": -17.9, "asymmetry": 0.28, "Vzz_axis": "at 88° to its shortest bond (to C)", "isotope": "17O", "quadrupole_coupling_size_MHz": 11.1, "highest_NQR_line_MHz": 3.27}, "O3": {"Vzz_1e21_V_per_m2": -14.8, "asymmetry": 0.05, "Vzz_axis": "at 90° to its shortest bond (to C)", "isotope": "17O", "quadrupole_coupling_size_MHz": 9.15, "highest_NQR_line_MHz": 2.74}}}, "ground_state": {"method": "r²SCAN+rVV10", "program": "dft", "energy_above_hull_meV_per_atom": 189, "magnetic_order": "none"}, "notes_on_the_results": {"notes": ["By Löwdin's projections, O1's p orbital along the axis of Vzz holds 1.27 electrons, and the two across it 1.71 each on average; O2's p orbital along the axis of Vzz holds 1.85 electrons, and the two across it 1.44 each on average; O3's p orbital along the axis of Vzz holds 1.81 electrons, and the two across it 1.48 each on average. These counts move charge from anions to cations, so they compare only between sites with like neighbours, and to about 0.03 electron. In our tests such counts followed large changes of a gradient, but not always those of about 10%.", "Where the asymmetry is near 1, Vzz's sign and axis say little.", "The remaining notes are on the crystal's structure and ground state.", "Its volume ends 10% smaller and its cell's c ends 8% shorter than in the measured structure from which it began. The calculation leaves out thermal and zero-point expansion.", "In our tests on crystals of molecules, so narrow a gap in r²SCAN+rVV10 was typically 25 to 40% narrower than HSE06's, which may itself be too narrow."]}, "run_times": {"this_property": ["r²SCAN+rVV10 single point with electric field gradients (76 atoms, 72 k-points): 47 s on 16 vCPUs (Intel Xeon).", "r²SCAN+rVV10 single point (76 atoms, 72 k-points): 75 s on 16 vCPUs (Intel Xeon).", "Together these used 33 vCPU-minutes."]}}